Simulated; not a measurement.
{"formula": "Co2NiRh", "space_group": "I-4m2", "property": "relaxed structure and formation energy", "method": {"name": "r²SCAN", "program": "dft", "known_error": "On magnetic metals in our tests, it missed measured formation enthalpies by 0.08 eV per atom and volumes by 2% on average. Its competing phases and elements may have used any of our builds. Put on one zero, their energies agreed within 0.13 meV per atom in nine of ten, but about one magnetic run in fifty ended in another state."}, "notes": ["A learned potential took the relaxation's first steps, and DFT finished it. No distortion of lower symmetry was looked for, except any that an order of spins or orbitals brings, so the crystal may be unstable against one.", "The hull is built from a list of measured and predicted phases of these elements, in the same method. Most of those were relaxed by a learned potential and then loosely by DFT, which in a few left the potential's cell as it was.", "In our tests the cohesive energies of 22 transition metals missed by 0.4 eV per atom on average, and a compound carries its elements' errors in proportion.", "The states at the Fermi level are averaged over about 0.1 eV.", "A label such as Co1 counts that element's sites, in the structure's order.", "The formation energy is relative to ferromagnetic fcc Co (lower in r²SCAN than its usual form), ferromagnetic fcc Ni and fcc Rh.", "Our list of phases has no other structure of this formula, so none was compared.", "r²SCAN puts the magnetic metals Cr, Fe and Co too low in energy beside many of their compounds, so one that has been made can seem unstable, most of all where that element is among its competing phases. In our tests, the formation energies of CoSb, Co₂P, Zr₂Co, HfCo₂, FeGe, FeSi and Cr₃Si lay about 0.1 to 0.2 eV per atom above measured ones, but those of Pt's alloys with Cr or Fe (CrPt₃, FePt, FePt₃ and Fe₃Pt) lay about as far below.", "The calculation leaves out spin–orbit coupling, which is strong on Rh, and can change or remove the moments, and with them the order and any gap.", "r²SCAN can give a metal moments that are too large, or that the real one lacks, and can choose the wrong order."], "structure": {"cell": {"a": 3.636, "c": 7.081}, "sites": [["Co", "2a", 0, 0, 0], ["Co", "2c", 0, 0.5, 0.25], ["Ni", "2b", 0, 0, 0.5], ["Rh", "2d", 0, 0.5, 0.75]], "relaxed_in": "r²SCAN", "before_relaxation": {"source": "a calculated one from the Alexandria database", "space_group": "I-4m2", "cell": {"a": 3.65, "c": 7.189}, "sites": [["Co", "2a", 0, 0, 0], ["Co", "2c", 0, 0.5, 0.25], ["Ni", "2b", 0, 0, 0.5], ["Rh", "2d", 0, 0.5, 0.75]]}}, "values": {"formation_energy_eV_per_atom": -0.009, "energy_above_hull_meV_per_atom": 17, "cohesive_energy_eV_per_atom": 4.9, "band_gap_eV": 0.0, "states_at_fermi_level_per_eV_per_atom": 0.71, "unenhanced_sommerfeld_coefficient_mJ_per_K2_per_mol_of_atoms": 1.68, "density_g_per_cm3": 9.92, "volume_Å3_per_atom": 11.7, "magnetic_order": "ferromagnetic", "kind_of_order_is_decided_in_this_method": true, "net_moment_μB_per_formula_unit": 5.62, "dimensions_of_bonding": 3, "is_polar": false, "nearest_neighbours_Å": {"Co–Co": 2.54, "Co–Ni": 2.54, "Co–Rh": 2.54}, "neighbours": {"Co1": "4 Co at 2.54 Å, 4 Rh at 2.54 Å and 4 Ni at 2.57 Å [cuboctahedron]", "Co2": "4 Co at 2.54 Å, 4 Ni at 2.54 Å and 4 Rh at 2.57 Å [cuboctahedron]", "Ni": "8 Co (4 at 2.54 and 4 at 2.57 Å) and 4 Rh at 2.54 Å [cuboctahedron]", "Rh": "8 Co (4 at 2.54 and 4 at 2.57 Å) and 4 Ni at 2.54 Å [cuboctahedron]"}, "shortest_distances_of_other_pairs_Å": {"Ni–Ni": 3.64, "Rh–Rh": 3.64}, "lowest_mixture_of_other_formulas": [{"formula": "Co7Rh6", "space_group": "R-3m", "share_of_atoms": 0.542, "formation_energy_eV_per_atom": -0.029, "structure_is_from": "our own calculations"}, {"formula": "CoNi", "space_group": "Pmma", "share_of_atoms": 0.405, "formation_energy_eV_per_atom": -0.024, "structure_is_from": "our own calculations"}, {"formula": "CoNi8", "space_group": "I4/mmm", "share_of_atoms": 0.054, "formation_energy_eV_per_atom": -0.007, "structure_is_from": "Alexandria"}], "energy_above_that_mixture_meV_per_atom": 17}, "run_times": {"relaxation_and_ground_state": ["The learned potential PET-OMat, first guess at the structure, which DFT may not use (4 atoms): 12 s on 4 vCPUs (AMD EPYC).", "r²SCAN single point, 16 runs: from 6 s (4 atoms, 800 k-points, light settings) to 19 s (8 atoms, 400 k-points, spin-polarised, light settings) on 4 vCPUs (AMD EPYC), summing to 3.2 min.", "r²SCAN single point, 14 runs (8 atoms, spin-polarised): from 6 s (432 k-points, light settings) to 22 s (980 k-points) on 16 vCPUs (AMD EPYC), summing to 3.0 min.", "r²SCAN relaxation, 2 runs (4 atoms, 800 k-points, spin-polarised, 6 steps): 19 to 23 s each on 4 vCPUs (AMD EPYC).", "r²SCAN relaxation, 3 runs (spin-polarised): from 23 s (8 atoms, 384 k-points, 7 steps) to 38 s (8 atoms, 400 k-points, 9 steps) on 16 vCPUs (AMD EPYC), summing to 95 s.", "r²SCAN single point with band energies (4 atoms, 4,500 k-points, bands at 392 k-points, spin-polarised): 23 s on 16 vCPUs (AMD EPYC).", "Together these used 96 vCPU-minutes."]}}